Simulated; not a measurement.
{"formula": "Na3Pb2NpSe6", "space_group": "C2/m", "property": "orbital make-up of the electronic states", "method": {"name": "r²SCAN+rVV10, with Löwdin's projections of the states", "program": "our DFT code", "known_error": "In our tests on 61 crystals, our DFT code and VASP agreed within 0.05 eV on a centre and 1 point on a share nine times in ten, but another choice of orbitals often changes a share by 10 to 60% of itself, and typically moves a centre by 0.1 eV, or by 0.3 for an early metal's d and 0.7 for a metal's p."}, "notes": ["Our DFT code projects the states on free atoms' orbitals, made orthogonal by Löwdin's method, and our own script averages over energy, so counts and shares are approximate.", "A shell's centre is the mean energy of the middle 80% of its filled states, over all its element's atoms, and its marks are the means around their 10% and 90% points. Its count includes its share of the bonds, so a formally empty shell has one too.", "Energies are from the Fermi level, and states are counted down to −12 eV, or −17 for Pb 6s, Pb 6p, Np 6d and Se 4p. A shell may have gaps between its marks, so its centre is a mean and needn't be a level. Weight in a distant band can pull a mark far out, and the centre too.", "In reality the 5f states of Np are much changed by spin–orbit coupling and by correlation, which are left out, so their figures are only a rough guide.", "Densities of states are of both spins, and are converged to about 5%, except beside narrow peaks and in dips. Those at the Fermi level are averaged over about 0.1 eV, so beside a steep edge they take in its tail.", "The rest of the states lies in shells that aren't named, such as most elements' outer s, or in no orbital, as between the atoms. Most metals' empty p shells aren't projected on, so their neighbours' counts and shares take in part of that weight.", "The d shell of Np is wide enough to take in part of the neighbours' states, so its weight in the filled states and at the Fermi level can be too high.", "These states are calculated without spin–orbit coupling, which would split Pb 6p and Se 4p.", "The remaining notes are on the crystal's structure and ground state.", "A partly filled 5f shell has several states in r²SCAN, and a calculation can end in one that is up to 0.1 eV per atom above the lowest, with another gap and another ranking of the magnetic orders.", "The ground state's moments on neptunium are the spins alone, without the orbital moments that spin–orbit coupling brings. The real moments on neptunium, and their order, may be quite different, or they may vanish.", "r²SCAN+rVV10 can give a metal moments that are too large, or that the real one lacks, and can choose the wrong order."], "caution": "The crystal's structure or ground state is in some doubt; see the notes after the results.", "structure": {"cell": {"a": 7.336, "b": 12.675, "c": 7.264, "beta": 109.79}, "sites": [["Na", "2a", 0, 0, 0], ["Na", "4g", 0, 0.3254, 0], ["Pb", "4h", 0, 0.1653, 0.5], ["Np", "2d", 0, 0.5, 0.5], ["Se", "4i", 0.2679, 0, 0.7395], ["Se", "8j", 0.2368, 0.3428, 0.7401]], "relaxed_in": "r²SCAN+rVV10", "starting_structure": "a calculated one from the Alexandria database"}, "values": {"filled_shells": {"Pb 6s": {"electrons_per_atom": 1.9, "centre_eV": -6.83, "lower_mark_eV": -9.3, "upper_mark_eV": -0.7}, "Pb 6p": {"electrons_per_atom": 1.6, "centre_eV": null, "lower_mark_eV": null, "upper_mark_eV": -1.6}, "Np 6d": {"electrons_per_atom": 2.4, "centre_eV": null, "lower_mark_eV": null, "upper_mark_eV": -0.9}, "Np 5f": {"electrons_per_atom": 3.9, "centre_eV": -0.88, "lower_mark_eV": -1.8, "upper_mark_eV": -0.4}, "Se 4p": {"electrons_per_atom": 4.7, "centre_eV": -1.84, "lower_mark_eV": -3.5, "upper_mark_eV": -0.7}}, "states_at_the_fermi_level_per_eV_per_atom": 0.32, "mean_states_per_eV_per_atom_in_ranges_from_the_fermi_level": {"−1.5 to 0 eV": 0.95, "−0.3 to 0 eV": 0.4, "0 to 0.3 eV": 0.22, "0 to 1.5 eV": 0.28}, "shares_at_the_fermi_level_percent": {"Se 4p": 65, "Pb 6s": 16, "Np 5f": 13, "Np 6d": 3, "Pb 6p": 1, "the rest": 2}, "states_at_the_fermi_level_per_eV_per_atom_of_its_element": {"Pb 6s": 0.3, "Pb 6p": 0.027, "Np 6d": 0.12, "Np 5f": 0.5, "Se 4p": 0.42}}, "ground_state": {"method": "r²SCAN+rVV10", "program": "our DFT code", "energy_above_hull_meV_per_atom": 15, "magnetic_order": "ferromagnetic", "kind_of_order_is_decided_in_this_method": false}, "notes_on_the_results": {"notes": ["Part of Pb 6p lies far down, among the s bands, which pull its lower mark down to −12.0 eV, and can pull its centre too, which comes out at −3.72 eV, so neither is given as a value.", "Part of Np 6d lies far down, among the s bands, which pull its lower mark down to −12.1 eV, and can pull its centre too, which comes out at −3.80 eV, so neither is given as a value.", "Within 1.5 eV of the Fermi level the density of states, per eV and atom and averaged over about 0.1 eV, is highest (1.68) at −1.00 eV. It stays above half of that from −1.48 to −0.58 eV. Unaveraged, it is under 0.002, as in a gap or a very light band, from about +0.49 to +1.09 eV.", "The remaining notes are on the crystal's structure and ground state.", "The magnetic order is undecided, since the states that were compared may fill their orbitals differently.", "The ground state's Fermi level lies about 0.4 eV below a gap of about 0.7 eV, with 1 hole between them for every 12 atoms. r²SCAN puts the filled 5f levels of neptunium too high and the empty ones too low, which can close a gap, and then makes its magnetic order unreliable."]}, "run_times": {"this_property": ["Our DFT code, r²SCAN+rVV10 single point with density of states (12 atoms, 180 k-points, 1,210-point k-mesh for the density of states, spin-polarised): 5.4 min on 16 vCPUs (AMD EPYC)."]}}